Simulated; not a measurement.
{"formula": "RbTmO2", "space_group": "R-3m", "property": "point defect", "of": {"defect": "Tm vacancy"}, "method": {"name": "r²SCAN supercell at one k-point, searched from several starting structures in PBEsol, corrected for its size, and set against HSE06's band edges", "program": "VASP 6.6.1, with our DFT code for the band edges and the permittivity, our DFT code for the search for higher spins, and pydefect 0.10.1 for the correction", "known_error": "This sort of defect wasn't checked systematically, but donors' levels deeper than 0.1 eV were 0.4 eV from measured ones on average, and anion vacancies' 0.6 eV, and localised holes were up to 0.8 eV too deep; formation energies were 0.5 eV off for Schottky and Frenkel pairs, nearly all in halides, and a like calculation of neutral oxygen vacancies was 0.8 eV off."}, "notes": ["Charges from +3 to −3 were calculated, in a supercell of 48 atoms whose images lie 9.6 Å apart. There, at one mean-value k-point, away from Γ, VASP relaxed 44 defect structures with PBEsol, and then, with r²SCAN, the best at each charge that the defect held. A relaxation stops, often at its first step in the second functional, once it is predicted to gain under 4 meV more in the first or 8 meV in the second, and that gain is counted. One that runs out of steps may have up to 50 meV left. The size correction (after Kumagai and Oba) uses a static permittivity of 9.8 to 15.9 by axis.", "Aligned by the mean electrostatic potential, HSE06's valence-band top lies 0.73 eV below r²SCAN's, and its conduction-band bottom 0.29 eV above r²SCAN's, whose gap is 4.14 eV with the supercell's settings. The 4f electrons of Tm are held in the core, so any band edge, level or trapping that they would bring is left out. Unless it is said below, a deep level stays put while those edges move, so its depth changes by that edge's shift.", "At a charge of −1 or above, the vacancy's holes can bond the anions around it in many ways. So further starting structures brought those anions together, or moved one towards the empty site. The most promising new structures, if any, were also relaxed in r²SCAN, and count where it finds them clearly lower. A still lower one isn't ruled out.", "The remaining notes are on the crystal's structure and ground state.", "Tm is calculated as trivalent, with its 4f electrons held in the core, so their moment and levels are left out. Its PAW file is pslibrary's, regenerated with an added f projector that was set by agreement with VASP.", "Tm's empty 4f level may really lie below the conduction band, and narrow the gap.", "The gap in r²SCAN is usually too narrow, unless a real 4f level lies inside it."], "caution": "Some of these results are doubtful; see the notes after them.", "structure": {"cell": {"a": 3.413, "c": 19.455}, "sites": [["Rb", "3a", 0, 0, 0], ["Tm", "3b", 0, 0, 0.5], ["O", "6c", 0, 0, 0.2244]], "relaxed_in": "r²SCAN", "starting_structure": "a measured one from the Crystallography Open Database"}, "values": {"host_band_gap_eV": 5.16, "stable_charges": null, "transition_levels": [{"charges": "+3/+2", "above_valence_band_eV": null, "below_conduction_band_eV": null}, {"charges": "+2/+1", "above_valence_band_eV": null, "below_conduction_band_eV": null}, {"charges": "+1/-2", "above_valence_band_eV": null, "below_conduction_band_eV": null}, {"charges": "-2/-3", "above_valence_band_eV": 2.08, "below_conduction_band_eV": 3.07, "kind": "hole localised at the defect"}], "formation_energy_with_fermi_level_at_valence_band_top_eV": {"+3": null, "+2": null, "+1": 4.39, "0": 5.34, "-1": null, "-2": 7.18, "-3": 9.26}, "formation_energy_with_fermi_level_in_mid_gap_eV": 1.53, "growth_for_these_energies": {"favours_the_defect": "most", "chemical_potentials_from_elements_at_0_K_eV": {"Tm": -8.8}, "in_equilibrium_with": ["O₂ gas at 1000 K and 1 bar", "solid Rb₂O₂ from the Materials Project"]}, "opposite_growth": {"chemical_potentials_from_elements_at_0_K_eV": {"Tm": -3.71}, "in_equilibrium_with": ["elemental Rb", "solid Tm₂O₃ from the Materials Project"], "adds_to_formation_energy_eV": 5.09}, "unpaired_electrons_outside_4f_shells": {"+3": 2, "+1": 0, "-2": 1, "-3": 0}, "capture_of_a_carrier": {"charge_before": -2, "captures": "electron", "zero_phonon_line_eV": 3.07, "relaxation_energy_eV": 1.03, "mean_phonon_energy_meV": 37, "huang_rhys_factor": 27.7, "classical_barrier_to_nonradiative_capture_eV": 1.0, "emission_peak_if_radiative_eV": 2.04, "emission_width_at_300_K_eV": 0.59}}, "ground_state": {"method": "r²SCAN", "program": "our DFT code", "energy_above_hull_meV_per_atom": 0, "magnetic_order_without_4f_moments": "none"}, "notes_on_the_results": {"notes": ["The level (+2/+1) isn't given: a further electron may well be held like the one before it, but this method can't show how deeply. The charge of +1 may not be stable at all, since the state at a charge of +2 may lie lower. The level (+1/−2) isn't settled, since if the localised hole comes out too deep, it comes out too near the valence band. The crossing (+1/−3) doesn't depend on that, and lies 1.22 eV above the valence-band top. At the level (−2/−3) the hole is localised on a single O (one with 3 Rb and 2 Tm neighbours). Its energy is taken from the orbital that it empties, in the distorted cell with that orbital filled, since r²SCAN would spread it out, and moves with the valence-band top from r²SCAN to HSE06.", "At a charge of −3, its 6 nearest O (at first 2.27 Å away) move about 0.35 Å outwards. At a charge of +1, one O atom nearby moves 2.0 Å, into the empty site, and then has 2 O at 1.50 Å. At a charge of +3, with two unpaired electrons and 78% of the atoms' spin on four O, one O atom nearby moves 2.0 Å, and then has 1 O at 1.44 Å, while one other O atom moves 1.8 Å, and 4 atoms have between them formed 2 O–O bonds of 1.40 to 1.44 Å. At a charge of −2 the defect has the localised hole. 77% of its orbital is on one O. The O's 2 bonds to Tm, of 2.18 Å, lengthen by 0.18 Å, and its 3 bonds to Rb, of 2.67 to 2.86 Å, lengthen by between 0.03 and 0.07 Å.", "At a charge of −1 it or the atoms near it can rearrange, but the best such structure that was found seems to miss being stable by 0.60 eV (which isn't settled) where it comes nearest: one O atom nearby moves 2.2 Å, and then has 1 O at 1.50 Å.", "Where a closed shell's last filled and first empty orbitals lay close in energy and were at least partly localised, our DFT code relaxed it in r²SCAN both without spin and as a triplet. For the charge of +3, where they lay 0.87 eV apart, the triplet was then relaxed in VASP too, and there it lies 0.70 eV lower than the closed shell, and so takes its place. No state with opposed spins and no net moment was sought.", "At a charge of −2 the defect can capture an electron from the conduction-band bottom, which frees 3.07 eV. The atoms then move, by 3.4 amu^½ Å in mass-weighted distance, and give 1.03 eV to phonons, so the emission peaks at 2.04 eV. Of that relaxation, 0.42 eV is the correction for the cell's size, mostly for the ions' polarisation beyond it. The motion and its forces are only those within the cell. By the forces that set off that motion, the phonons' mean energy is 37 meV, and so the Huang–Rhys factor is 28. That makes the band 0.46 eV wide at half its height in the cold, and 0.59 eV at 300 K. The two states' parabolas cross 1.0 eV up, which is the classical barrier to capture without light. Any error in HSE06's gap passes into these energies. Stiff modes rule the phonons' mean energy, so the Huang–Rhys factor is a lower bound. In our tests in GaN, this method's emission peaks were 0.15 to 0.9 eV too low.", "This method gives each carrier all of its band edge's move from r²SCAN to HSE06, or none of it, though a carrier may really take a part. Carriers that several atoms near the defect share are given none, which may leave the calculated state too low at a charge of +3 and 0. So the energy at a charge of +3 turns on that, and isn't settled. That leaves the list of stable charges and the level (+3/+1) unsettled.", "A state at a charge of +2 isn't counted, since this method can't put a further, loosely held hole on the same footing as the trapped first one.", "There is only a bound on the energy at a charge of +2, so the levels on either side aren't settled. With the Fermi level at the conduction-band bottom, Rb on Tm's site and a distant vacancy of Rb together seem to cost less, so there this vacancy may turn into such a pair. By this method a hole also traps itself in the perfect crystal, by 0.49 eV, so no more than the rest of its depth binds it to the defect.", "These numbers aren't settled, and are only for information. The charges that came out stable are +3, +1, −2 and −3.", "O₂ is taken as no richer than at 1000 K and 1 bar, and all else is at 0 K. With the Fermi level near enough to the conduction-band bottom its energy is below zero, so it would form until it had pushed the Fermi level back.", "The size correction reaches 1.8 eV, so the energy at a charge of −3 is less sure. Each charge's spin was chosen at a k-point that splits degenerate levels, and in PBEsol unless another came close there or a triplet was run as above, so a higher one may be the true one. Only the nearest neighbours are listed, so longer bonds may be left out. HSE06 often makes so wide a gap too narrow, by a few tenths of an eV or, in the widest, by over 2 eV, so levels may lie further from one edge or both than is given, and one just inside the true gap may be missed. The edges' error also passes into the formation energies of charged states, and of those with a shallow or localised carrier.", "Another form of this crystal is 2 meV per atom lower, so this one may be unstable to a distortion that this supercell can't hold.", "Separate calculations, on this crystal or similar ones, suggest that, at a charge of −1, the vacancy may have a lower structure than this search found, in which an atom of another element has left its own site for the empty one. So the values that this is estimated to change most aren't given, and others may be off by some tenths of an eV. The other values and notes are for the structures that were found, which may persist behind a barrier that wasn't calculated.", "At one or more charges, the potentials at the distant atoms, on which the correction for the supercell's size is aligned, disagree among themselves. So that correction is unusually uncertain there, and the values that it's likeliest to spoil aren't given."]}, "run_times": {"this_property": ["Our DFT code, r²SCAN single point (4 atoms, 196 k-points): 5 s on 4 vCPUs (Intel Xeon).", "Our DFT code, HSE06 single point with band energies (4 atoms, 100 k-points, bands at 1 k-point): 30 s on 16 vCPUs (Intel Xeon).", "Our DFT code, r²SCAN single point with band energies (4 atoms, 432 k-points, bands at 4 k-points): 6 s on 4 vCPUs (Intel Xeon).", "Our DFT code, r²SCAN DFPT Γ-point phonons, permittivity and Born charges with their ground state (4 atoms, 196 k-points, 256-point k-mesh for the field's response in a reduced basis, 672-point k-mesh for the sum of the electric susceptibility): 2.7 min on 4 vCPUs (Intel Xeon).", "pydefect, finite-size charge corrections, 60 runs: 1 to 4 s each on 4 vCPUs, summing to 2.2 min.", "Our DFT code, r²SCAN relaxation of a supercell's atoms, to compare its spins, 2 runs (47 atoms, 1 k-point): 2.7 min (4 steps) and 18 min (spin-polarised, 13 steps) on 4 vCPUs (Intel Xeon).", "Its runs, timed or not, include those on the perfect crystal, and any on an element, but not those behind its hull of competing phases."]}}